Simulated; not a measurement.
{"formula": "Ba2CaO2F2", "space_group": "I4/mmm", "property": "surface energy and band edges", "of": {"face": "(0 0 1)", "termination": "F, with Ba at 0.73 Å beneath it as cut"}, "method": {"name": "r²SCAN on a slab, with HSE06 for the band edges that are marked so", "program": "dft", "known_error": "In our tests on ten faces, ionisation energies were on average 0.4 eV off in HSE06 and 0.8 in r²SCAN, and up to 1.1 and 1.7 too low (MgO), and seven faces' affinities 0.3 and 0.4 eV off on average, and up to 0.9 and 1.2; the surface energy is untested."}, "notes": ["The cut breaks 10.1 Ba–F (2.61 Å) bonds per nm², for the two new faces together.", "The slab is bare and stoichiometric. A learned potential (PET-OMat) chose its cut and starting positions, from which r²SCAN relaxed it, with its middle held. A reconstruction may have been missed.", "The remaining notes are on the crystal's structure and ground state.", "The gap in r²SCAN is typically 20 to 30% too narrow, by our tests."], "structure": {"cell": {"a": 4.445, "c": 13.334}, "sites": [["Ba", "4e", 0, 0, 0.3749], ["Ca", "2a", 0, 0, 0], ["O", "4c", 0, 0.5, 0], ["F", "4e", 0, 0, 0.1795]], "relaxed_in": "r²SCAN", "starting_structure": "a calculated one from the Alexandria database", "slab": {"atoms": 21, "thickness_A": 20.0, "surface_cell": {"a": 4.45, "b": 4.45, "gamma": 90.0}}}, "values": {"surface_energy_J_per_m2": 0.46, "ionisation_energy_eV": 3.75, "electron_affinity_eV": 0.47, "ionisation_energy_hse06_eV": 4.51, "electron_affinity_hse06_eV": 0.23, "tensile_surface_stress_averaged_over_directions_N_per_m": 1.2, "outer_atoms_move_out_from_slab_middle_A": {"F": -0.05}}, "ground_state": {"method": "r²SCAN", "program": "dft", "energy_above_hull_meV_per_atom": 96, "magnetic_order": "none"}, "run_times": {"this_property": ["The learned potential PET-OMat, first guess at the structure, which DFT may not use (7 atoms): 9 s on 4 vCPUs (AMD EPYC).", "The learned potential PET-OMat, screening and relaxations of candidate slabs, 3 runs (at most 128 atoms): from 64 s (1 face) to 5.1 min (12 faces) on 16 vCPUs, summing to 7.4 min.", "r²SCAN relaxation in a fixed cell, 2 runs (16 k-points, cell with vacuum): 21 s (14 atoms, 4 steps) and 25 s (21 atoms, 2 steps) on 4 vCPUs (Intel Xeon).", "r²SCAN relaxation in a fixed cell, 8 runs (cell with vacuum): from 12 s (28 atoms, 16 k-points, 6 steps) to 98 s (84 atoms, 4 k-points, 8 steps) on 16 vCPUs, summing to 6.5 min.", "r²SCAN single point, 11 runs: from 10 s (7 atoms, 100 k-points) to 77 s (28 atoms, 15 k-points, cell with vacuum) on 4 vCPUs (Intel Xeon), summing to 4.8 min.", "r²SCAN single point, 10 runs (cell with vacuum): from 16 s (42 atoms, 15 k-points) to 63 s (84 atoms, 9 k-points) on 16 vCPUs, summing to 5.2 min.", "r²SCAN single point with band energies, 5 runs (cell with vacuum): from 7 s (21 atoms, 25 k-points, bands at 23 k-points) to 3.0 min (84 atoms, 9 k-points, bands at 17 k-points) on 16 vCPUs, summing to 7.4 min.", "r²SCAN single point with band energies (7 atoms, 75 k-points, bands at 1 k-point): 7 s on 4 vCPUs (Intel Xeon).", "HSE06 single point with band energies (7 atoms, 75 k-points, bands at 1 k-point): 15 s on 16 vCPUs (Intel Xeon).", "HSE06 single point, 4 runs (cell with vacuum): from 17 s (14 atoms, 9 k-points) to 98 s (56 atoms, 4 k-points) on 16 vCPUs, summing to 2.8 min.", "Together these used 8.3 vCPU-hours.", "These runs were for 5 cuts of its faces together."]}}